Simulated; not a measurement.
{"material": "amorphous SiO₂/largely crystalline HfO₂ with an oxide layer of 75% W and 25% Mo", "family": "dipole layers between amorphous silica and largely crystalline hafnia", "design": {"dopant": "W", "codopant": "Mo", "share": 25}, "added_cations_1e14_per_cm2": {"Mo": 1.81, "W": 5.44}, "method": "Learned potentials made this structure. NEP89 quenched the two films, and PET-MAD relaxed them, and then, with every mass set to 25 u, melted the middle of the stack at 5000 K, held it at 3200 K for 4.5 ps, cooled it to 1400 K in 9 ps and then to 100 K, and relaxed it. r²SCAN at 500 eV (PAW, Γ point, dipole correction) then relaxed it for up to 12 steps, towards 0.12 eV/Å. Atoms tagged 0 stayed where the potentials put them, and those tagged 2 moved as one body. The undoped stacks' and crystalline oxides' values were calculated beforehand in the DFT code, with the same PAW files. A threshold shift is the vacuum step of a blank, which is the same stack with a layer of HfO₂, less this stack's.", "check_against_measurements": "This method missed its check: for six elements, differences between mean shifts were 0.32 V off, where 0.25 was allowed and predicting no change gives 0.44. That supports a large change's direction, and not its size. The other quantities are unchecked. No measured shift was compared for Mo. No measured shift was compared for W.", "limits": "There is no silicon channel, gate metal or fixed charge, and the layer was put at the interface by hand. The potentials have no explicit long-range electrostatics. PET-MAD's energies favour large dipoles more than r²SCAN's do, so it probably exaggerates differences between layers. The slab's free faces can set its gap. The melt's height is fixed by an assumed volume for each oxide, which the added thickness mostly repeats.", "note": "This is one small glass. Its step scatters from glass to glass by 0.6 to 1.2 V, depending on the layer, so only the mean of many is a prediction. A state's shares are as the DFT code divides it among the atoms, and another division would give other shares.", "zero_of_the_shifts": "The blank only adds HfO₂ to HfO₂, which should shift nothing, yet its vacuum step lies 0.26 ± 0.05 V from that of the stack with no layer, for an unknown cause. So the zero of these shifts is unsure by about that much, and those from the blank were mostly more negative than the measured ones. This layer's mean shift is negative from the blank and positive from the stack with no layer, so the calculation doesn't show which way it moves a threshold.", "threshold_shift_of_all_cells_V": {"mean": -0.197, "standard_error": 0.074, "cells": 125, "mean_from_the_stack_with_no_layer": 0.069}, "r2SCAN": {"vacuum_step_hafnia_less_silica_eV": -1.885, "slab_gap_eV": 2.311, "highest_filled_state_shares": {"O": 0.96, "Si": 0.0, "Hf": 0.03, "W": 0.0, "Mo": 0.0}, "lowest_empty_state_shares": {"O": 0.37, "Si": 0.02, "Hf": 0.01, "W": 0.12, "Mo": 0.49}, "threshold_shift_V": 0.47, "largest_force_left_eV_per_angstrom": 0.083, "dopants": {"Mo": {"effective_coordination_number": 4.75, "oxygen_bond_angstrom": 1.844, "share_of_its_oxygens_on_Si": 0.45, "share_of_its_oxygens_on_Hf": 0.18}, "W": {"effective_coordination_number": 4.82, "oxygen_bond_angstrom": 1.856, "share_of_its_oxygens_on_Si": 0.04, "share_of_its_oxygens_on_Hf": 0.68}}, "Si_O_Si_bridges": 43, "oxygens_on_one_Si": 10, "O_O_bonds": 0}, "structure_from_the_learned_potentials": {"cell_angstrom": [10.5, 10.5, 31.0], "elements": "O O O O O Si Si O Si Si Si O Si Si O O O Si O Si Si O O Si Si Si O O O O O Si O O O O O O O O Si O O O Si O O O O O O O O Si O O O Si Si O Si Si Si O Si O Si O O O O O Hf O O O Hf O Hf O O O O O O O Hf O O O Hf Hf O O O O Hf O O O O O O Hf Hf O Hf O Hf O O Hf O O Hf Hf O O Hf O Hf O Hf O Hf O Hf O O Hf O Hf O O Hf O O O O O O O Hf Hf O O O W O W O O O O O O Mo O O O W Mo O O W O O O O O O O O W O W", "tags": "10101100000011110010110100110001001100111010000101011100101101001011011021122222121211221221222121211111111222211122211221121112221212122121121111111111111111111111111111111111", "positions_angstrom": [[9.616, 7.612, 10.404], [6.463, 9.793, 5.364], [8.321, 6.3, 12.26], [7.145, 3.904, 5.745], [6.114, 5.051, 12.631], [9.354, 0.848, 9.141], [5.062, 9.721, 6.202], [4.737, 3.018, 6.288], [2.286, 0.317, 6.282], [1.471, 7.931, 7.551], [6.609, 5.971, 8.637], [3.157, 4.156, 8.018], [2.745, 8.43, 12.06], [9.55, 6.214, 11.227], [1.294, 8.155, 9.117], [3.987, 8.883, 11.08], [5.326, 6.929, 8.263], [5.747, 4.28, 6.48], [2.906, 6.878, 12.389], [3.699, 2.698, 7.478], [0.298, 8.722, 10.249], [4.918, 3.524, 10.814], [3.79, 0.089, 5.646], [5.049, 3.892, 12.393], [8.681, 3.822, 6.313], [6.807, 9.943, 8.631], [10.059, 10.124, 9.927], [6.09, 7.675, 12.124], [4.597, 8.189, 6.092], [6.177, 4.528, 8.031], [0.676, 4.201, 8.657], [4.009, 2.308, 10.21], [8.748, 3.639, 7.933], [8.982, 10.395, 5.425], [5.562, 2.485, 13.157], [6.73, 5.954, 10.222], [1.889, 9.407, 6.993], [8.011, 6.479, 7.917], [9.707, 2.264, 9.863], [7.716, 0.713, 9.123], [2.136, 4.106, 9.298], [4.516, 2.015, 8.697], [4.184, 0.748, 14.129], [9.978, 0.842, 7.641], [9.97, 1.032, 6.025], [5.452, 10.163, 7.741], [8.366, 7.775, 5.602], [2.439, 2.682, 10.032], [2.732, 6.909, 7.298], [1.287, 8.888, 11.504], [0.962, 0.732, 5.418], [2.897, 9.227, 13.433], [4.059, 1.174, 11.356], [4.924, 0.986, 12.71], [9.45, 2.54, 5.666], [2.49, 1.681, 7.155], [8.966, 0.434, 16.128], [7.912, 9.303, 5.943], [5.577, 8.996, 11.359], [6.392, 9.143, 9.965], [9.066, 6.73, 6.657], [6.782, 6.265, 11.808], [4.341, 6.862, 6.953], [4.889, 5.607, 6.048], [1.471, 9.636, 19.384], [9.337, 5.275, 5.975], [9.716, 3.754, 9.221], [5.927, 10.274, 12.347], [0.046, 7.358, 6.987], [2.36, 5.165, 10.5], [9.328, 4.891, 10.298], [7.828, 9.237, 7.577], [9.507, 9.361, 24.096], [0.115, 6.23, 17.95], [9.792, 8.988, 17.571], [0.12, 0.611, 23.816], [6.838, 7.61, 25.187], [5.687, 2.361, 25.626], [4.248, 2.359, 24.107], [2.879, 9.352, 25.569], [8.298, 1.54, 19.744], [0.435, 5.861, 25.632], [1.525, 5.755, 21.149], [5.688, 5.864, 25.626], [3.947, 4.318, 19.941], [9.264, 2.289, 21.908], [6.839, 4.111, 25.192], [2.878, 5.855, 25.58], [1.553, 9.36, 22.122], [0.12, 4.109, 23.82], [9.504, 2.361, 24.099], [2.426, 7.642, 21.579], [2.842, 0.609, 23.621], [5.367, 4.109, 23.81], [2.878, 2.351, 25.585], [1.036, 1.652, 16.149], [9.506, 5.861, 24.095], [6.67, 2.568, 21.811], [0.435, 2.358, 25.636], [0.259, 4.191, 16.088], [3.964, 5.826, 22.038], [6.732, 4.313, 19.575], [8.552, 9.417, 21.778], [7.861, 4.043, 21.416], [10.297, 2.233, 19.984], [2.328, 5.188, 17.116], [3.201, 9.431, 15.295], [5.369, 7.607, 23.801], [4.25, 5.857, 24.106], [2.845, 7.597, 23.62], [8.126, 2.364, 25.564], [7.959, 7.543, 21.457], [3.798, 7.482, 20.093], [6.754, 5.766, 21.627], [1.587, 7.606, 25.205], [1.585, 4.106, 25.212], [8.095, 4.111, 23.607], [8.756, 7.196, 19.425], [4.856, 1.955, 15.653], [8.095, 0.615, 23.607], [6.836, 0.611, 25.19], [9.352, 6.083, 21.821], [2.304, 0.675, 21.639], [8.126, 9.361, 25.557], [2.849, 3.991, 21.495], [3.765, 2.228, 22.004], [7.635, 0.867, 21.543], [2.842, 4.098, 23.628], [0.436, 9.358, 25.633], [4.252, 9.357, 24.098], [6.566, 1.018, 16.317], [1.587, 0.607, 25.208], [1.372, 2.529, 21.277], [0.123, 7.611, 23.811], [10.439, 6.008, 19.967], [5.687, 9.361, 25.619], [8.127, 5.865, 25.559], [1.566, 5.75, 14.436], [8.097, 7.609, 23.604], [6.219, 7.937, 20.449], [9.559, 4.183, 20.001], [5.365, 0.611, 23.805], [5.919, 9.588, 16.818], [5.139, 5.851, 20.293], [7.989, 5.565, 17.159], [7.407, 8.063, 16.879], [1.308, 3.019, 18.594], [8.987, 7.424, 17.45], [0.668, 0.327, 20.175], [6.594, 4.645, 17.743], [4.115, 0.35, 16.572], [1.094, 3.721, 12.569], [1.536, 9.984, 17.79], [4.1, 9.199, 21.977], [3.162, 2.944, 16.015], [4.853, 9.126, 18.403], [1.97, 5.155, 12.369], [9.897, 7.025, 15.812], [0.848, 9.697, 15.18], [5.92, 0.069, 20.654], [1.146, 6.285, 16.05], [0.252, 0.104, 16.513], [1.126, 8.112, 19.841], [5.467, 5.977, 18.17], [1.647, 3.455, 16.895], [2.153, 7.74, 16.158], [4.915, 8.58, 15.468], [7.716, 2.928, 17.653], [7.288, 10.231, 18.35], [9.964, 1.295, 18.107], [5.652, 3.742, 16.473], [3.611, 4.304, 12.964], [0.404, 6.159, 12.074], [4.865, 9.192, 20.207], [3.003, 10.137, 19.921], [8.117, 1.193, 17.742]]}, "structure_after_r2SCAN": {"cell_angstrom": [10.5, 10.5, 31.0], "elements": "O O O O O Si Si O Si Si Si O Si Si O O O Si O Si Si O O Si Si Si O O O O O Si O O O O O O O O Si O O O Si O O O O O O O O Si O O O Si Si O Si Si Si O Si O Si O O O O O Hf O O O Hf O Hf O O O O O O O Hf O O O Hf Hf O O O O Hf O O O O O O Hf Hf O Hf O Hf O O Hf O O Hf Hf O O Hf O Hf O Hf O Hf O Hf O O Hf O Hf O O Hf O O O O O O O Hf Hf O O O W O W O O O O O O Mo O O O W Mo O O W O O O O O O O O W O W", "tags": "10101100000011110010110100110001001100111010000101011100101101001011011021122222121211221221222121211111111222211122211221121112221212122121121111111111111111111111111111111111", "positions_angstrom": [[9.646, 7.601, 10.455], [6.463, 9.793, 5.364], [8.308, 6.283, 12.272], [7.145, 3.904, 5.745], [6.1, 5.029, 12.627], [9.354, 0.845, 9.141], [5.062, 9.721, 6.202], [4.737, 3.018, 6.288], [2.286, 0.317, 6.282], [1.471, 7.931, 7.551], [6.609, 5.971, 8.637], [3.157, 4.156, 8.018], [2.788, 8.402, 12.0], [9.557, 6.197, 11.262], [1.289, 8.152, 9.12], [3.999, 8.844, 10.976], [5.326, 6.929, 8.263], [5.747, 4.28, 6.48], [2.916, 6.845, 12.314], [3.699, 2.698, 7.478], [0.308, 8.723, 10.262], [4.897, 3.491, 10.829], [3.79, 0.089, 5.646], [5.035, 3.867, 12.402], [8.681, 3.822, 6.313], [6.807, 9.943, 8.631], [10.054, 10.117, 9.928], [6.072, 7.653, 12.113], [4.597, 8.189, 6.092], [6.177, 4.528, 8.031], [0.676, 4.201, 8.657], [3.988, 2.286, 10.207], [8.748, 3.639, 7.933], [8.982, 10.395, 5.425], [5.562, 2.456, 13.163], [6.733, 5.934, 10.223], [1.889, 9.407, 6.993], [8.011, 6.479, 7.917], [9.71, 2.262, 9.865], [7.714, 0.718, 9.118], [2.132, 4.089, 9.29], [4.516, 2.015, 8.697], [4.197, 0.752, 14.152], [9.978, 0.842, 7.641], [9.97, 1.032, 6.025], [5.452, 10.163, 7.741], [8.366, 7.775, 5.602], [2.422, 2.656, 10.009], [2.732, 6.909, 7.298], [1.316, 8.899, 11.508], [0.962, 0.732, 5.418], [3.072, 9.174, 13.369], [4.01, 1.16, 11.367], [4.893, 0.962, 12.704], [9.45, 2.54, 5.666], [2.49, 1.681, 7.155], [9.202, 0.462, 16.116], [7.912, 9.303, 5.943], [5.574, 8.967, 11.325], [6.429, 9.128, 9.963], [9.066, 6.73, 6.657], [6.774, 6.243, 11.808], [4.341, 6.862, 6.953], [4.889, 5.607, 6.048], [1.658, 9.602, 19.391], [9.337, 5.275, 5.975], [9.716, 3.751, 9.222], [5.883, 10.247, 12.326], [0.046, 7.358, 6.987], [2.353, 5.134, 10.506], [9.343, 4.889, 10.308], [7.828, 9.237, 7.577], [9.645, 9.295, 24.109], [0.318, 6.233, 17.97], [9.977, 9.007, 17.593], [0.258, 0.546, 23.83], [6.977, 7.545, 25.2], [5.825, 2.295, 25.639], [4.386, 2.293, 24.12], [3.017, 9.287, 25.582], [8.489, 1.482, 19.751], [0.573, 5.796, 25.645], [1.687, 5.698, 21.143], [5.826, 5.799, 25.639], [4.119, 4.253, 19.951], [9.422, 2.232, 21.921], [6.978, 4.046, 25.205], [3.016, 5.79, 25.593], [1.717, 9.306, 22.137], [0.259, 4.044, 23.833], [9.643, 2.296, 24.112], [2.584, 7.599, 21.582], [2.98, 0.544, 23.634], [5.506, 4.043, 23.823], [3.017, 2.286, 25.598], [1.282, 1.706, 16.207], [9.644, 5.796, 24.108], [6.833, 2.483, 21.812], [0.574, 2.293, 25.649], [0.476, 4.18, 16.158], [4.129, 5.76, 22.044], [6.892, 4.273, 19.573], [8.725, 9.35, 21.812], [8.008, 3.964, 21.42], [10.478, 2.197, 20.012], [2.549, 5.231, 17.121], [3.389, 9.435, 15.228], [5.507, 7.542, 23.814], [4.388, 5.792, 24.119], [2.983, 7.531, 23.634], [8.264, 2.299, 25.577], [8.127, 7.478, 21.467], [3.979, 7.423, 20.098], [6.921, 5.7, 21.647], [1.726, 7.541, 25.218], [1.724, 4.04, 25.225], [8.233, 4.045, 23.62], [8.958, 7.183, 19.447], [5.063, 1.953, 15.631], [8.233, 0.55, 23.62], [6.974, 0.546, 25.203], [9.523, 6.03, 21.835], [2.475, 0.624, 21.656], [8.265, 9.296, 25.57], [3.008, 3.938, 21.506], [3.924, 2.168, 22.013], [7.813, 0.79, 21.538], [2.981, 4.033, 23.641], [0.575, 9.293, 25.646], [4.39, 9.292, 24.111], [6.772, 1.002, 16.272], [1.726, 0.541, 25.221], [1.529, 2.482, 21.325], [0.261, 7.546, 23.824], [10.596, 5.93, 19.971], [5.826, 9.295, 25.632], [8.265, 5.799, 25.572], [1.672, 5.721, 14.442], [8.236, 7.543, 23.617], [6.395, 7.872, 20.457], [9.707, 4.129, 20.009], [5.504, 0.545, 23.818], [6.084, 9.576, 16.798], [5.312, 5.776, 20.299], [8.203, 5.554, 17.218], [7.592, 8.049, 16.906], [1.486, 3.084, 18.683], [9.175, 7.441, 17.476], [0.861, 0.292, 20.185], [6.784, 4.634, 17.736], [4.338, 0.327, 16.552], [1.091, 3.681, 12.502], [1.731, 9.98, 17.805], [4.266, 9.138, 21.987], [3.441, 2.942, 16.213], [5.048, 9.096, 18.408], [1.971, 5.123, 12.368], [10.068, 7.024, 15.841], [1.105, 9.776, 15.188], [6.103, -0.012, 20.662], [1.322, 6.28, 16.067], [0.484, 0.154, 16.534], [1.334, 8.079, 19.838], [5.64, 5.945, 18.174], [1.874, 3.483, 16.982], [2.322, 7.741, 16.114], [5.099, 8.57, 15.436], [7.913, 2.905, 17.671], [7.458, 10.235, 18.321], [10.165, 1.292, 18.12], [5.922, 3.746, 16.404], [3.6, 4.255, 12.992], [0.398, 6.131, 12.137], [5.034, 9.121, 20.208], [3.192, 10.077, 19.936], [8.316, 1.178, 17.722]]}, "run_times": ["melt and quench of 2 cells with the learned potential PET-MAD, 64 runs (176 atoms): 2,081 to 5,469 s each on 4 vCPUs (AMD EPYC, Intel Xeon).", "r²SCAN relaxation, 127 runs (176 atoms): 154 to 815 s each on 16 vCPUs (AMD EPYC, Intel Xeon).", "HSE06 single point, 4 runs (176 atoms): 682 to 804 s each on 16 vCPUs (AMD EPYC, Intel Xeon)."]}